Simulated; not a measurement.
{"formula": "Tl3AcSb2Te6", "space_group": "C2/m", "property": "Bader charges", "method": {"name": "r²SCAN+rVV10, with Bader's analysis of the density", "program": "our DFT code", "known_error": "In our tests on over 100 crystals, our DFT code's and VASP's mean charges of an element differed by 0.01 e in the median, and by about 0.3 e at most, in perchlorates, where our DFT code's match a calculation with all the electrons."}, "notes": ["A Bader charge is not an oxidation state: in a salt it's usually smaller, and in an alloy it also counts how the atoms share the space.", "Our own script averages the atoms' charges, and gives any maximum of the density on a bond between two like atoms of a non-metal or metalloid to those atoms.", "The values leave out spin–orbit coupling.", "The remaining notes are on the crystal's structure and ground state.", "Without spin–orbit coupling, a narrow gap in r²SCAN+rVV10 of a compound of Sb, Te, Hg or Tl can be too wide as well as too narrow.", "With spin–orbit coupling a gap in r²SCAN+rVV10 is usually too narrow, so it needn't be nearer the real one than the gap without."], "values": {"mean_charges_e": {"Tl": 0.44, "Ac": 1.87, "Sb": 0.68, "Te": -0.76}, "mean_basin_volumes_Å3": {"Tl": 32.3, "Ac": 27.6, "Sb": 26.0, "Te": 41.6}}, "structure": {"cell": {"a": 7.934, "b": 13.623, "c": 8.309, "beta": 108.3}, "sites": [["Tl", "2a", 0, 0, 0], ["Tl", "4g", 0, 0.3416, 0], ["Ac", "2d", 0, 0.5, 0.5], ["Sb", "4h", 0, 0.1667, 0.5], ["Te", "4i", 0.2181, 0, 0.7176], ["Te", "8j", 0.2469, 0.1764, 0.2734]], "relaxed_in": "r²SCAN+rVV10", "starting_structure": "a calculated one from the Alexandria database"}, "ground_state": {"method": "r²SCAN+rVV10", "program": "our DFT code", "energy_above_hull_meV_per_atom": 34, "magnetic_order": "none"}, "run_times": {"this_property": ["Our DFT code, r²SCAN+rVV10 single point with Bader charges (12 atoms, 100 k-points): 11 s on 16 vCPUs (AMD EPYC)."]}}